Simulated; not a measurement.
{"formula": "Li4SnVO6", "space_group": "C2", "property": "a calculation that gave no result", "of": {"calculation": "magnetocrystalline anisotropy", "settings": {"functional": "r2SCAN", "self-consistent": false}}, "method": {"name": "magnetocrystalline anisotropy, for the crystal as relaxed in r²SCAN+U (U = 1 eV on V)", "program": "dft"}, "notes": ["The remaining notes are on the crystal's structure and ground state.", "r²SCAN+U can choose the wrong magnetic order, or give one to a crystal that really has none.", "A U can give moments to a compound with one d electron that really has none, as it does the metal SrVO₃, and VO₂, whose ions really pair."], "caution": "The crystal's structure or ground state is in some doubt; see the notes after the results.", "structure": {"cell": {"a": 5.107, "b": 9.029, "c": 5.092, "beta": 108.53}, "sites": [["Li", "2a", 0, 0, 0], ["Li", "2a", 0, 0.3178, 0], ["Li", "2a", 0, 0.6686, 0], ["Li", "2b", 0, 0.1535, 0.5], ["Sn", "2b", 0, 0.4944, 0.5], ["V", "2b", 0, 0.8221, 0.5], ["O", "4c", 0.2246, 0.6654, 0.735], ["O", "4c", 0.2307, 0.8322, 0.2761], ["O", "4c", 0.2451, 0.9792, 0.7352]], "relaxed_in": "r²SCAN+U (U = 1 eV on V)", "starting_structure": "a calculated one from the Open Quantum Materials Database"}, "ground_state": {"method": "r²SCAN+U", "program": "dft", "energy_above_hull_meV_per_atom": 59, "magnetic_order": "ferromagnetic", "kind_of_order_is_decided_in_this_method": false}, "notes_on_the_results": {"notes": ["The anisotropy is not settled, since second variation couldn't be solved, and self-consistent runs alone aren't made for an order of so low a symmetry. The finest k-mesh has 135 points, with a smearing of 0.05 eV.", "The remaining notes are on the crystal's structure and ground state.", "The magnetic order is undecided, since the lowest states are too close to rank with confidence.", "The gap depends on the order: in r²SCAN+U and on the same k-points, another state, with opposed spins and no net moment, has a gap that is 0.13 eV wider."]}, "run_times": {"this_calculation": ["r²SCAN single point with force-theorem magnetic anisotropy, stopped by an error (12 atoms, 100 k-points, spin-polarised): 27 s on 16 vCPUs (Intel Xeon).", "r²SCAN single point, 2 runs (12 atoms, spin-polarised): 18 s (100 k-points) and 31 s (135 k-points) on 4 vCPUs (AMD EPYC).", "pymatgen, Ewald sums of magnetic dipoles: 1 s on 4 vCPUs (AMD EPYC).", "Together these used 11 vCPU-minutes."]}}